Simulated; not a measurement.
{"formula": "Co2B", "space_group": "I4/mcm", "property": "relaxed structure and ground state", "method": {"name": "AM05", "program": "VASP 6.6.1", "in_general": "The crystal is relaxed with density functional theory in VASP, a plane-wave PAW code, using AM05, a GGA functional, with spin. DFT starts from a learned potential's guess (PET-MAD or PET-OMat) where that lies near the starting structure, and from the starting structure too where the guess goes far. A few collinear magnetic orders are tried wherever a moment survives, and the relaxation keeps the starting symmetry unless such an order lowers it. All this is at 0 K, for perfectly ordered crystals, without zero-point energy, spin–orbit coupling, a Hubbard U or long-range dispersion forces. VASP gives the energies, forces and stresses, and our own optimiser moves the atoms and the cell, with the stress corrected for the finite cutoff."}, "structure": {"cell": {"a": 4.899, "c": 4.169}, "sites": [["Co", "8h", 0.1663, 0.6663, 0], ["B", "4a", 0, 0, 0.25]], "relaxed_in": "AM05", "starting_structure": "a measured one from the Crystallography Open Database", "before_relaxation": {"space_group": "I4/mcm", "cell": {"a": 5.016, "c": 4.22}, "sites": [["Co", "8h", 0.1663, 0.6663, 0], ["B", "4a", 0, 0, 0.25]]}}, "values": {"volume_Å3_per_atom": 8.34, "density_g_per_cm3": 8.54, "formation_energy_eV_per_atom": -0.325, "band_gap_eV": 0.0, "magnetic_order": "ferromagnetic", "net_spin_moment_μB_per_formula_unit": 1.78, "largest_atomic_spin_moment_μB": 0.92}, "measured": ["Measured at an unlisted temperature: a = 5.016 Å and c = 4.220 Å (Anisotropy in single-crystal refractory compounds, Proceedings of an international symposium 1, 3, 1968; COD 1511063). The relaxed volume is 5.8% smaller. In the measured cell, the relaxed fractional coordinates put every atom within 0.01 Å of its measured place."], "notes_on_the_results": {"notes": ["Relaxed Co₂B: space group I4/mcm, 6 atoms in the primitive cell, 8.34 Å³ per atom, 8.54 g/cm³", "Neighbours: Co has 4 B at 2.10 Å and 11 Co at 2.30 to 2.65 Å. B has 2 B at 2.08 Å and 8 Co at 2.10 Å.", "Formation energy: −0.325 eV per atom, from ferromagnetic hcp Co (space group P6_3/mmc) and α-rhombohedral B (space group R-3m).", "Magnetism: ferromagnetic, with a net moment of 1.78 μB per formula unit (μ₀M = 0.831 T). The moments within atomic spheres, whose radii are about 0.4 of each atom's shortest bond and so grow with it, are Co 0.92, B −0.05 μB.", "This is the lowest state found from ten collinear starts. On the structure relaxed from parallel spins, rougher runs with fewer k-points give the states these energies in meV per Co, by the share of Co–Co pairs that are opposed: parallel, 0; none at 2.30 Å, half at 2.39 Å and half at 2.58 Å (0.5 to 0.9 μB on Co), +34; none at 2.30 Å, half at 2.39 Å and none at 2.58 Å (0.7 μB on Co), +37; none at 2.30 Å, none at 2.39 Å and all at 2.58 Å (0.6 μB on Co), +46; all at 2.30 Å, none at 2.39 Å and half at 2.58 Å (0.5 μB on Co), +55. With each relaxed and with the full k-points, the best other state lies 29 meV per Co higher. The list leaves out further states, from +53 up.", "Band gap (AM05): none, so it is a metal. The density of states at the Fermi level, averaged over about 0.1 eV, is 1.03 per eV per atom. Its spin polarisation is 47%, in favour of the minority spin."]}, "run_times": {"this_calculation": ["VASP, AM05 single point, 12 runs: from 14 s (6 atoms, 5×5×5 k-mesh, spin-polarised, light settings) to 5.2 min (12 atoms, 500 k-points, spin-polarised) on 16 vCPUs, summing to 20 min.", "VASP, AM05 single point (24 atoms, 128 k-points, spin-polarised, light settings): 3.7 min on 32 vCPUs (AMD EPYC).", "The learned potential PET-OMat, finite-difference Hessian to precondition DFT's relaxation, 4 runs: from 9 s to 10 s (both of those: 6 atoms) on 4 vCPUs (AMD EPYC), summing to 37 s.", "VASP, AM05 relaxation, 4 runs (spin-polarised): from 1.7 min (6 atoms, 360 k-points, 3 steps) to 5.4 min (12 atoms, 180 k-points, 4 steps) on 16 vCPUs, summing to 14 min.", "VASP, AM05 single point with band energies (6 atoms, 864 k-points, bands at 216 k-points, spin-polarised): 2.3 min on 16 vCPUs (AMD EPYC).", "Together these used 12 vCPU-hours."]}}